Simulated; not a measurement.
{"formula": "RhAsO4", "space_group": "I4_1md", "property": "refractive index and optical absorption", "method": {"name": "r²SCAN by independent particles, moved to HSE06's gap, without excitons, local fields, phonons or spin–orbit coupling", "program": "dft"}, "notes": ["The onsets share the error of HSE06's gap. In our tests on 13 compounds of Ru, Rh or Os without moments, to which it gave under 2.3 eV, HSE06's gap was always wider than the measured one, by 0.35 eV on average."], "caution": "Some of these results are doubtful; see the notes after them.", "structure": {"cell": {"a": 6.349, "c": 5.949}, "sites": [["Rh", "4a", 0, 0, 0], ["As", "4a", 0, 0, 0.4879], ["O", "8b", 0, 0.1876, 0.2619], ["O", "8b", 0, 0.1899, 0.7242]], "relaxed_in": "r²SCAN", "starting_structure": "a calculated one from the Materials Project"}, "values": {"refractive_index_at_long_wavelengths": 2.49, "electronic_permittivity": 6.22, "refractive_index_at_589_nm": 2.69, "refractive_index_at_589_nm_by_polarisation": {"across c": 2.6, "along c": 2.85}, "birefringence_at_long_wavelengths": 0.26, "birefringence_at_589_nm": 0.252, "abbe_number": null, "onset_of_direct_absorption_at_1_per_μm_eV": 2.54, "onset_above_band_gap_eV": 1.04, "onset_of_direct_absorption_at_10_per_μm_eV": 2.88, "direct_absorption_at_589_nm_per_μm": 0.097, "efficiency_of_an_ideal_solar_cell_0.5_μm_thick_by_direct_absorption_percent": 7.9}, "ground_state": {"method": "r²SCAN", "program": "dft", "energy_above_hull_meV_per_atom": 0, "magnetic_order": "none"}, "notes_on_the_results": {"notes": ["The shift to HSE06's gap, of 1.28 eV, is probably set by d or f levels. It would then be false for the other transitions, and this spectrum far from the real one.", "Every transition is moved up by 1.28 eV, which makes the least direct gap 1.80 eV, as in HSE06. The band gap in HSE06 is 1.50 eV, and without phonons nothing is absorbed between the two.", "The transition across r²SCAN's least direct gap, at Γ, is forbidden or nearly so: its Kane energy 2|p|²/m is under 0.01 eV. The first transition at that point whose mean Kane energy is 1 eV or more lies 2.28 eV higher.", "Direct absorption that is under 1 per μm, but can still matter in a thick piece, begins at the least direct gap of 1.80 eV.", "Some polarisation reaches 1 per μm at 2.48 eV, and at 2.75 eV all of them do, a spread of 0.27 eV. By axis, it is first reached at 2.48 eV across c and 2.75 eV along c.", "Up to 9 eV, the mean ε₂, smoothed, has peaks of 3.4 at 3.1 eV, 4.6 at 4.6 eV and 8.7 at 7.3 eV.", "Light of 589 nm lies above the direct gap, so the index there is the real part of a complex one, which we haven't tested and which can change fast with the wavelength. The mean index rises by 0.2442 from 656 to 486 nm, for an Abbe number of 6.9, which doesn't count, since the crystal absorbs at or near those wavelengths.", "Sunlight (AM1.5G) offers 29.0 mA/cm² above the band gap of 1.50 eV, of which a film 500 nm thick on a mirror, with no reflection at its front, absorbs 7.3 by direct transitions. With only the radiative loss of a perfect absorber with that gap, a film's efficiency would be 7.9%. With so indirect a gap a real film also absorbs with a phonon's help, as silicon does, and could be far more efficient. That is as uncertain as the absorption near the edge.", "The shift exceeds the gap that it corrects, so the strength of the absorption near the edge is uncertain.", "The remaining notes are on the crystal's structure and ground state.", "In r²SCAN, a gap as narrow as this crystal's is often half the real one, or less."], "on_the_method": {"known_error": "In our test on pyrite, in which so large a shift was set by d levels, this method put the edge of absorption over 1 eV too high."}}, "run_times": {"this_property": ["HSE06 single point with band energies (12 atoms, 5×5×5 k-mesh, bands at 6 k-points): 37 s on 16 vCPUs (Intel Xeon).", "r²SCAN single point with independent-particle optics, 2 runs (12 atoms, 256 k-points): 16 s (1 k-point for the optics, 26 empty bands) and 2.4 min (40 empty bands) on 4 vCPUs (AMD EPYC).", "Together these used 21 vCPU-minutes."]}}